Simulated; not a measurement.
{"formula": "Pd2Pt3Zn", "space_group": "Fddd", "property": "orbital make-up of the electronic states", "method": {"name": "r²SCAN, with Löwdin's projections of the states", "program": "our DFT code", "known_error": "In our tests on 61 crystals, our DFT code and VASP agreed within 0.05 eV on a centre and 1 point on a share nine times in ten, but another choice of orbitals often changes a share by 10 to 60% of itself, and typically moves a centre by 0.1 eV, or by 0.3 for an early metal's d and 0.7 for a metal's p."}, "notes": ["Our DFT code projects the states on free atoms' orbitals, made orthogonal by Löwdin's method, and our own script averages over energy, so counts and shares are approximate.", "A shell's centre is the mean energy of the middle 80% of its filled states, over all its element's atoms, and its marks are the means around their 10% and 90% points. Its count includes its share of the bonds, so a formally empty shell has one too.", "In our tests against measurement (in arXiv:1505.05245 and arXiv:2007.11150), r²SCAN put the d states of Zn and Cd 1.6 to 3.2 eV too high.", "Energies are from the Fermi level, and states are counted down to −12 eV, or −17 for Zn 3d. A shell may have gaps between its marks, so its centre is a mean and needn't be a level. Weight in a distant band can pull a mark far out, and the centre too.", "Densities of states are of both spins, and are converged to about 5%, except beside narrow peaks and in dips. Those at the Fermi level are averaged over about 0.1 eV, so beside a steep edge they take in its tail.", "The rest of the states lies in shells that aren't named, such as most elements' outer s, or in no orbital, as between the atoms. Most metals' empty p shells aren't projected on, so their neighbours' counts and shares take in part of that weight.", "These states are calculated without spin–orbit coupling, which would split Pt 5d."], "caution": "The crystal's structure or ground state is in some doubt; see the notes after the results.", "values": {"filled_shells": {"Pd 4d": {"electrons_per_atom": 9.4, "centre_eV": -2.72, "lower_mark_eV": -5.2, "upper_mark_eV": -0.7}, "Pt 5d": {"electrons_per_atom": 9.0, "centre_eV": -3.27, "lower_mark_eV": -5.8, "upper_mark_eV": -0.7}, "Zn 3d": {"electrons_per_atom": 10.0, "centre_eV": -7.09, "lower_mark_eV": -7.3, "upper_mark_eV": -6.1}}, "states_at_the_fermi_level_per_eV_per_atom": 1.1, "mean_states_per_eV_per_atom_in_ranges_from_the_fermi_level": {"−1.5 to 0 eV": 1.25, "−0.3 to 0 eV": 1.06, "0 to 0.3 eV": 0.73, "0 to 1.5 eV": 0.41}, "shares_at_the_fermi_level_percent": {"Pt 5d": 61, "Pd 4d": 31, "the rest": 7}, "states_at_the_fermi_level_per_eV_per_atom_of_its_element": {"Pd 4d": 1.03, "Pt 5d": 1.35, "Zn 3d": 0.01}}, "structure": {"origin_choice": 2, "cell": {"a": 5.522, "b": 7.771, "c": 16.596}, "sites": [["Pd", "16g", 0.125, 0.125, 0.456], ["Pt", "8a", 0.125, 0.125, 0.125], ["Pt", "16g", 0.125, 0.125, 0.2904], ["Zn", "8b", 0.125, 0.125, 0.625]], "relaxed_in": "r²SCAN", "starting_structure": "a guess, made by putting other elements into another crystal's structure, and relaxing or resizing it with learned potentials"}, "ground_state": {"method": "r²SCAN", "program": "our DFT code", "energy_above_hull_meV_per_atom": 0, "magnetic_order": "none"}, "notes_on_the_results": {"notes": ["Within 1.5 eV of the Fermi level the density of states, per eV and atom and averaged over about 0.1 eV, is highest (1.47) at −0.70 eV. Within 1.5 eV of the Fermi level it is lowest (0.28) at the upper end of that range.", "The remaining notes are on the crystal's structure and ground state.", "Learned potentials relaxed some other structures of this formula and put them higher, and DFT didn't calculate them, so one may still be lower."]}, "run_times": {"this_property": ["Our DFT code, r²SCAN single point with density of states (12 atoms, 8×8×8 k-mesh, 15×15×15 k-mesh for the density of states): 52 s on 16 vCPUs (AMD EPYC)."]}}